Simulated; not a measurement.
{"formula": "Rb2Zn3GeP4", "space_group": "C222", "property": "spin–orbit splittings at the band edges", "method": {"name": "r²SCAN with spin–orbit coupling", "program": "dft", "known_error": "In our tests on 11 semiconductors with no atom heavier than tellurium, r²SCAN's split-off energies were typically 5% under the measured ones (in Carrier and Wei, arXiv:cond-mat/0403409), while its gaps are usually too narrow, and its spin splittings have had only one test against measurement (Sakano et al., arXiv:1205.3005)."}, "notes": ["The bands, and so the gap, were made self-consistent with spin–orbit coupling, with no atom moved."], "caution": "The crystal's structure or ground state is in some doubt; see the notes after the results.", "values": {"r²SCAN_gap_without_the_coupling_eV": 0.31, "r²SCAN_gap_with_the_coupling_eV": 0.3, "valence_top_at": "Γ", "conduction_bottom_at": "Γ", "valence_spin_splitting_meV": 0, "valence_spin_splitting_coefficient_α_eV_Å": "under 0.05", "conduction_spin_splitting_meV": 0, "conduction_spin_splitting_coefficient_α_eV_Å": "under 0.05"}, "structure": {"cell": {"a": 5.648, "b": 14.449, "c": 5.642}, "sites": [["Rb", "4k", 0.25, 0.25, 0.2477], ["Zn", "2a", 0, 0, 0], ["Zn", "2b", 0, 0.5, 0], ["Zn", "2c", 0.5, 0, 0.5], ["Ge", "2d", 0, 0, 0.5], ["P", "8l", 0.2396, 0.0985, 0.7395]], "relaxed_in": "r²SCAN", "starting_structure": "a calculated one, made by putting other elements into a structure from the Materials Project or the Crystallography Open Database and relaxing it with the learned potential PET-OMat"}, "ground_state": {"method": "r²SCAN", "program": "dft", "energy_above_hull_meV_per_atom": 40, "magnetic_order": "none"}, "notes_on_the_results": {"notes": ["Without the coupling, the valence edge at Γ has three levels within 296 meV. With it, the second pair of levels there lies 36 meV lower than the first, and the third 309 meV lower. The closest fit to one threefold level has a split-off energy of 51 meV. That doesn't count as a value, since unrelated levels can fit an energy so far under their spread by chance.", "Without the coupling, the conduction edge isn't a threefold level that lies clear of the other bands, so it gets no split-off energy.", "Spins at the valence edge: the band's two branches lie within 1 meV of each other. Near Γ they have no splitting that is linear in k, or one with a coefficient under 0.05 eV Å. The fit gives about 0.030, which is too small to be resolved here.", "Spins at the conduction edge: the band's two branches lie within 1 meV of each other. Near Γ they have no splitting that is linear in k, or one with a coefficient under 0.05 eV Å. The fit gives about 0.019, which is too small to be resolved here.", "The remaining notes are on the crystal's structure and ground state.", "In r²SCAN, a gap as narrow as this crystal's is often half the real one, or less."]}, "run_times": {"this_property": ["r²SCAN+SOC single point with band energies (10 atoms, 64 k-points, with a search for the band edges over many further k-points): 48 s on 16 vCPUs (Intel Xeon)."]}}